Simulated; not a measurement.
{"material": "amorphous Al₀.₆Ti₀.₄O₁.₂₄N₀.₃₁ on GaN", "family": "amorphous insulators on GaN and silicon carbide", "design": {"channel": "GaN", "host": "Al", "guest": "Ti", "share": 0.4, "nitrogen": 0.2}, "what": "one cell of amorphous Al₀.₆Ti₀.₄O₁.₂₄N₀.₃₁", "formula": "Al27Ti18N13O57", "method": "Quenched from the melt with the learned potential PET-MAD, which also gave the vibrations, and relaxed with its cell in r²SCAN (our DFT code). The gap with vibrations is from one snapshot, so its difference from the gap at rest is noisy. A gap is at Γ. It passes over one filled level for every 20 anions, and up to as many empty ones that are spread over fewer than ten atoms. The optical permittivity is from r²SCAN in VASP.", "check_against_measurements": {"summary": "Barriers for holes were compared with 18 photoemission values from three groups, mostly of simple oxides on GaN. A change of insulator within one group's values was 0.63 eV off, against 1.03 eV for predicting no change, but among the metal oxides alone it was hardly better than predicting no change. Barriers for electrons failed the same check (1.6 eV off, no better than no change), and oxynitrides, the interface's own dipole and the other properties are unchecked.", "properties": {"barrier for holes": {"bar": "missed, with an error in a change of 0.63 eV, where 0.5 was allowed and predicting no change gives 1.03", "least_change_taken_as_resolved": "0.65 eV"}}, "failed": {"barrier for electrons": "an error in a change of 1.63 eV, against a bar of 0.50 and 1.60 for predicting no change"}}, "known_limit": "Against 12 measured cases on GaN and SiC, ten of this method's conduction edges were within about 0.8 eV, as often high as low. MgO's was about 3 eV too low, and that of an oxide of Al and Ti 1.5 eV too high. So a change in the barrier for electrons between insulators was no better than predicting none.", "caveats": ["By our own rule, a cell is partly crystallised if its cations' strongest Bragg peak is over half a perfect crystal's. Glassy ones have 0.15 to 0.4 of it, and some lie between.", "The hybrid's gaps of these glasses can miss those of real films by about 2 eV either way. Silica's is 9.9 eV against a measured 8.9 (Afanas'ev and Stesmans, 2000), and MgO's barriers on GaN are 2.3 eV for holes and 0.1 for electrons, against a measured 1.2 and 2.8 (Supardan and colleagues, 2019)."], "quench_ps": 13.8, "partly_crystallised": false, "density_g_cm3": 3.168, "optical_permittivity_zz": 4.151, "gap_ev": {"r2scan": 2.857, "hse06": 3.909, "dielectric_dependent_pbe0": 4.594, "dielectric_dependent_pbe0_with_vibrations": 4.631}, "cations": {"Al": {"anions_around": 4.259, "median_bond_angstrom": 1.808}, "Ti": {"anions_around": 5.333, "median_bond_angstrom": 1.982}}, "largest_force_left_ev_angstrom": 0.019, "structure_from_learned_potential": {"lattice_angstrom": [[11.203, 0.0, 0.0], [0.0, 11.203, 0.0], [0.0, 0.0, 11.203]], "sites_fractional": [["Ti", 0.7525, 0.175, 0.2755], ["Al", 0.9346, 0.622, 0.1355], ["Al", 0.4234, 0.451, 0.761], ["Al", 0.9653, 0.7694, 0.7075], ["Al", 0.1325, 0.3828, 0.4973], ["O", 0.3389, 0.0993, 0.288], ["O", 0.6531, 0.6544, 0.3916], ["N", 0.0678, 0.9162, 0.6646], ["Al", 0.7275, 0.7243, 0.2714], ["O", 0.2565, 0.7413, 0.6652], ["O", 0.8652, 0.5326, 0.4142], ["O", 0.6332, 0.2159, 0.6495], ["Al", 0.058, 0.3863, 0.0917], ["O", 0.2859, 0.8687, 0.2544], ["O", 0.9802, 0.2583, 0.0653], ["O", 0.5895, 0.4658, 0.1124], ["O", 0.1925, 0.728, 0.4031], ["O", 0.3999, 0.1214, 0.8093], ["O", 0.1739, 0.7744, 0.0595], ["Al", 0.1928, 0.7321, 0.2225], ["O", 0.6295, 0.6544, 0.9369], ["Ti", 0.3292, 0.8103, 0.4216], ["Al", 0.9592, 0.8441, 0.232], ["Al", 0.6509, 0.6062, 0.0852], ["O", 0.966, 0.8588, 0.8535], ["O", 0.4465, 0.7336, 0.5408], ["Ti", 0.0309, 0.6489, 0.4405], ["N", 0.2218, 0.9629, 0.848], ["O", 0.3103, 0.6318, 0.2043], ["Al", 0.5073, 0.7597, 0.9184], ["O", 0.2302, 0.1056, 0.6411], ["Ti", 0.579, 0.2317, 0.4792], ["Al", 0.2293, 0.4209, 0.9062], ["O", 0.8942, 0.0015, 0.5221], ["O", 0.0139, 0.3407, 0.392], ["N", 0.5588, 0.2243, 0.2968], ["N", 0.7618, 0.3393, 0.2652], ["Ti", 0.5993, 0.3841, 0.2739], ["O", 0.9386, 0.4056, 0.7984], ["Ti", 0.2761, 0.8511, 0.9727], ["O", 0.049, 0.6407, 0.7646], ["Al", 0.0559, 0.9938, 0.8459], ["O", 0.9138, 0.148, 0.2958], ["Al", 0.8983, 0.4178, 0.3126], ["Al", 0.6561, 0.9454, 0.8004], ["N", 0.9464, 0.746, 0.5429], ["O", 0.7027, 0.5764, 0.6245], ["O", 0.6082, 0.7397, 0.167], ["N", 0.7047, 0.1341, 0.4408], ["Ti", 0.9665, 0.1095, 0.1177], ["Al", 0.4928, 0.8486, 0.1875], ["O", 0.4461, 0.1466, 0.5097], ["O", 0.9085, 0.6255, 0.9747], ["O", 0.9641, 0.4717, 0.1793], ["O", 0.1942, 0.3942, 0.1695], ["O", 0.5208, 0.3563, 0.865], ["Al", 0.3183, 0.4938, 0.1498], ["Ti", 0.475, 0.1302, 0.1809], ["O", 0.5978, 0.2122, 0.0655], ["O", 0.2751, 0.0055, 0.0654], ["O", 0.8807, 0.8153, 0.0982], ["O", 0.4392, 0.8297, 0.0409], ["O", 0.4949, 0.842, 0.3452], ["N", 0.1216, 0.5397, 0.533], ["N", 0.0282, 0.6969, 0.2514], ["Ti", 0.8485, 0.7964, 0.9441], ["O", 0.0168, 0.0365, 0.9909], ["O", 0.0973, 0.4781, 0.9672], ["Al", 0.9842, 0.5354, 0.8663], ["Al", 0.2546, 0.245, 0.7146], ["Al", 0.7188, 0.5359, 0.4766], ["N", 0.2411, 0.285, 0.4127], ["O", 0.267, 0.5002, 0.771], ["O", 0.6908, 0.8448, 0.5351], ["O", 0.355, 0.4599, 0.9967], ["O", 0.3621, 0.7408, 0.8602], ["O", 0.3971, 0.3163, 0.684], ["Al", 0.0539, 0.1933, 0.349], ["Ti", 0.6637, 0.6659, 0.7485], ["Al", 0.5754, 0.7758, 0.4652], ["Ti", 0.0302, 0.0657, 0.5978], ["O", 0.1253, 0.3123, 0.6423], ["N", 0.2989, 0.9396, 0.5113], ["O", 0.813, 0.727, 0.7779], ["Ti", 0.5305, 0.209, 0.7799], ["O", 0.0204, 0.1269, 0.765], ["N", 0.5626, 0.8119, 0.7658], ["O", 0.7173, 0.9092, 0.946], ["O", 0.0536, 0.9647, 0.2184], ["O", 0.1389, 0.1657, 0.2154], ["O", 0.4152, 0.3912, 0.2238], ["O", 0.826, 0.837, 0.3257], ["Al", 0.6671, 0.0559, 0.0256], ["Al", 0.2104, 0.008, 0.2111], ["Al", 0.9903, 0.2812, 0.7274], ["Ti", 0.4895, 0.3382, 0.0348], ["N", 0.3755, 0.2156, 0.0711], ["O", 0.7919, 0.0878, 0.119], ["O", 0.6158, 0.4113, 0.442], ["O", 0.4937, 0.5847, 0.734], ["N", 0.2169, 0.2609, 0.8759], ["O", 0.7604, 0.0072, 0.7086], ["O", 0.613, 0.088, 0.8718], ["Al", 0.4168, 0.7244, 0.7013], ["Al", 0.1755, 0.6007, 0.675], ["O", 0.781, 0.6104, 0.177], ["O", 0.1083, 0.0912, 0.452], ["Al", 0.8369, 0.856, 0.4878], ["Ti", 0.2899, 0.1243, 0.9362], ["Ti", 0.2288, 0.9165, 0.6759], ["Ti", 0.2786, 0.2716, 0.2581], ["Ti", 0.778, 0.1146, 0.5922], ["Ti", 0.2934, 0.1043, 0.4799], ["O", 0.9043, 0.2166, 0.6065], ["O", 0.5623, 0.9935, 0.1426]]}, "structure_after_r2scan": {"lattice_angstrom": [[11.329, -0.114, 0.031], [-0.114, 11.057, 0.062], [0.031, 0.062, 11.232]], "sites_fractional": [["Ti", 0.7511, 0.173, 0.2752], ["Al", 0.9338, 0.626, 0.1344], ["Al", 0.422, 0.4499, 0.756], ["Al", 0.964, 0.7669, 0.7075], ["Al", 0.1291, 0.3833, 0.496], ["O", 0.3366, 0.1039, 0.2898], ["O", 0.6513, 0.6549, 0.3925], ["N", 0.0681, 0.9137, 0.6622], ["Al", 0.7327, 0.7189, 0.2728], ["O", 0.2576, 0.7419, 0.6656], ["O", 0.8613, 0.531, 0.4158], ["O", 0.6323, 0.2095, 0.6476], ["Al", 0.0626, 0.3911, 0.097], ["O", 0.2649, 0.8734, 0.2642], ["O", 0.984, 0.2619, 0.0669], ["O", 0.5906, 0.4644, 0.1125], ["O", 0.1913, 0.7197, 0.411], ["O", 0.4082, 0.1151, 0.8185], ["O", 0.1741, 0.7712, 0.0594], ["Al", 0.1894, 0.7314, 0.2247], ["O", 0.6249, 0.6494, 0.9372], ["Ti", 0.3228, 0.8097, 0.4197], ["Al", 0.9605, 0.8439, 0.2321], ["Al", 0.657, 0.6045, 0.084], ["O", 0.9681, 0.8573, 0.8517], ["O", 0.4455, 0.7411, 0.54], ["Ti", 0.0269, 0.6482, 0.4444], ["N", 0.2191, 0.9642, 0.8521], ["O", 0.31, 0.6373, 0.2104], ["Al", 0.5046, 0.7547, 0.9174], ["O", 0.2372, 0.1059, 0.6443], ["Ti", 0.5798, 0.2282, 0.479], ["Al", 0.2326, 0.4249, 0.9094], ["O", 0.8943, 0.0022, 0.5189], ["O", 0.0136, 0.34, 0.3899], ["N", 0.5602, 0.2202, 0.2895], ["N", 0.7627, 0.3385, 0.264], ["Ti", 0.6011, 0.3811, 0.2727], ["O", 0.9384, 0.4013, 0.8015], ["Ti", 0.2781, 0.8516, 0.9755], ["O", 0.0487, 0.6397, 0.7654], ["Al", 0.0565, 0.9952, 0.8501], ["O", 0.9113, 0.1448, 0.2936], ["Al", 0.898, 0.4188, 0.3129], ["Al", 0.6628, 0.9435, 0.8033], ["N", 0.9401, 0.7456, 0.5441], ["O", 0.7002, 0.5764, 0.6254], ["O", 0.6209, 0.7402, 0.1644], ["N", 0.7052, 0.1337, 0.4395], ["Ti", 0.9626, 0.1113, 0.1177], ["Al", 0.5084, 0.8456, 0.1807], ["O", 0.4482, 0.1404, 0.5052], ["O", 0.9059, 0.6198, 0.9738], ["O", 0.9674, 0.4749, 0.1812], ["O", 0.1976, 0.399, 0.1725], ["O", 0.519, 0.3598, 0.8603], ["Al", 0.323, 0.499, 0.1534], ["Ti", 0.4682, 0.1275, 0.1761], ["O", 0.5944, 0.2155, 0.0558], ["O", 0.2815, 0.0053, 0.0697], ["O", 0.8882, 0.8029, 0.0982], ["O", 0.4405, 0.8198, 0.0437], ["O", 0.4879, 0.839, 0.3356], ["N", 0.1137, 0.5394, 0.5378], ["N", 0.0282, 0.6968, 0.2563], ["Ti", 0.8506, 0.7954, 0.9422], ["O", 0.0113, 0.0363, 0.9914], ["O", 0.1003, 0.4792, 0.9673], ["Al", 0.9852, 0.5322, 0.869], ["Al", 0.2519, 0.2503, 0.7109], ["Al", 0.7163, 0.5357, 0.4779], ["N", 0.2446, 0.2916, 0.4182], ["O", 0.2673, 0.4987, 0.7688], ["O", 0.6865, 0.8556, 0.5214], ["O", 0.3568, 0.4663, 0.9995], ["O", 0.3618, 0.7482, 0.8572], ["O", 0.3974, 0.3138, 0.6805], ["Al", 0.0488, 0.1902, 0.3477], ["Ti", 0.6617, 0.6629, 0.7513], ["Al", 0.5712, 0.7796, 0.4579], ["Ti", 0.0265, 0.064, 0.5974], ["O", 0.1219, 0.3101, 0.641], ["N", 0.2928, 0.9395, 0.5114], ["O", 0.812, 0.7248, 0.7805], ["Ti", 0.5329, 0.2086, 0.7814], ["O", 0.0204, 0.1252, 0.7643], ["N", 0.5667, 0.8105, 0.7669], ["O", 0.7243, 0.9083, 0.9481], ["O", 0.049, 0.9703, 0.2145], ["O", 0.14, 0.1696, 0.2196], ["O", 0.4154, 0.396, 0.2298], ["O", 0.8287, 0.8357, 0.3235], ["Al", 0.6676, 0.0619, 0.0227], ["Al", 0.206, 0.0131, 0.2115], ["Al", 0.9878, 0.2796, 0.7266], ["Ti", 0.4908, 0.3424, 0.0304], ["N", 0.3753, 0.2199, 0.0716], ["O", 0.7896, 0.0919, 0.1165], ["O", 0.6161, 0.4081, 0.4417], ["O", 0.4911, 0.5874, 0.7324], ["N", 0.2249, 0.263, 0.8739], ["O", 0.768, 0.0009, 0.7086], ["O", 0.6217, 0.0877, 0.8684], ["Al", 0.4179, 0.7286, 0.6991], ["Al", 0.1741, 0.601, 0.6765], ["O", 0.7823, 0.603, 0.1799], ["O", 0.1072, 0.0952, 0.4559], ["Al", 0.8342, 0.8561, 0.4847], ["Ti", 0.2923, 0.1253, 0.9357], ["Ti", 0.227, 0.9174, 0.6767], ["Ti", 0.2809, 0.2775, 0.2648], ["Ti", 0.7764, 0.1114, 0.5913], ["Ti", 0.2933, 0.1055, 0.4823], ["O", 0.9009, 0.2166, 0.6077], ["O", 0.5629, 0.9949, 0.1351]]}, "run_times": ["r²SCAN and HSE06 on the channel's crystal in our DFT code (4 atoms): 11 s on 16 vCPUs (Intel Xeon).", "melt, quench and vibrations of the glass with PET-MAD, 6 runs (115 atoms): 2,244 to 2,670 s each on 4 vCPUs (AMD EPYC).", "r²SCAN relaxation of the glass in our DFT code, 6 runs (115 atoms): 169 to 391 s each on 16 vCPUs (AMD EPYC, Intel Xeon).", "levels of the glass in our DFT code, once with HSE06 and twice with dielectric-dependent PBE0, 6 runs (115 atoms): 301 to 462 s each on 16 vCPUs (AMD EPYC, Intel Xeon).", "melt and quench of the insulator on the channel with PET-MAD, 10 runs (303 atoms): 858 to 2,095 s each on 16 vCPUs (AMD EPYC, Intel Xeon).", "r²SCAN relaxation of the stack in our DFT code, 10 runs (393 atoms): 319 to 737 s each on 16 vCPUs (AMD EPYC, Intel Xeon)."]}